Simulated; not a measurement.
{"material": "amorphous Hf₅₈Mg₄₂ oxide", "family": "amorphous high-κ oxides", "design": {"base": "Hf", "second": "Mg", "second_percent": 42, "third": null, "third_percent": 0, "fourth": null, "fourth_percent": 0, "nitrogen": 0}, "nominal_atomic_percent": {"Hf": 22.48, "Mg": 16.28, "O": 61.24}, "method": "One cell of this glass, which learned potentials quenched from the melt and DFT then relaxed. One cell's values scatter about the glass's. Springs kept the hot anions from pairing. So fast a quench leaves more disorder than a real glass has, and the composition may really crystallise or unmix. VASP then calculated the cells in r²SCAN+rVV10 at one k-point, without spin. A cell counts as relaxed if no force is over 0.15 eV/Å. A learned potential proposes how the ions follow a strain or a field, and directions in which it slides are pinned. That can leave one cell's modulus a fifth too high. The moduli are Voigt's averages, an upper bound. Neighbours are counted within 1.32 times the cation's usual distance to its three nearest anions, and their means are over the cations. The mean bond length averages each kind of bond's median. The formation energy is from the elements' crystals and molecules, whose runs had their own cutoff and k-meshes, with no correction. The electrons' responses are plain r²SCAN's. The spectrum is of independent electrons on a finer mesh, with the empty bands raised by HSE06's shift. Tauc's line is fitted where α is 30,000 to 200,000 per cm, and no gap is given where it ends well below the cells' lowest transitions. The index is at 633 nm, from ε∞ in a finite field, with that spectrum's dispersion.", "check_against_measurements": {"summary": "Against measurements on dense films and bulk glasses of oxides and oxynitrides, this method's mean error, and its root-mean-square error in a change, were: density 1% low and 5% (45 cases); Young's modulus 18% low and 21% (29 cases); index 1% high and 3% (34 cases); dielectric constant κ 3% low and 37% (76 cases); Tauc gap 13% low and 23% (31 cases, and 1 with no value). Over amorphous materials of all sorts, they were 1% high and 2% for 50 bond lengths, and 1% high and 13% for 53 coordination numbers. No formation energy or thermal conductivity was compared.", "properties": {"density": {"bar": "met", "least_change_taken_as_resolved": "12%"}, "Young's modulus": {"bar": "missed, with an error in a change of 21% (23% among films), against a bar of 11% and 64% for predicting no change", "least_change_taken_as_resolved": "26%"}, "refractive index": {"bar": "missed, with an error in a change of 4.1% among films, against a bar of 3.5% and 19% for predicting no change", "least_change_taken_as_resolved": "7%"}, "dielectric constant κ": {"bar": "missed, with an error in a change of 37% (45% among films), against a bar of 15% and 90% for predicting no change", "least_change_taken_as_resolved": "57%"}, "Tauc gap": {"bar": "missed, with an error in a change of 23%, against a bar of 9% and 39% for predicting no change", "least_change_taken_as_resolved": "26%"}, "mean bond length": {"bar": "missed, with an error in a change of 2.7% among films, against a bar of 2% and 22% for predicting no change", "least_change_taken_as_resolved": "4%"}, "mean coordination number": {"bar": "missed, with an error in a change of 13% (15% among films), against a bar of 10% and 69% for predicting no change", "least_change_taken_as_resolved": "17%"}}}, "atoms_in_the_cell": {"Hf": 22, "Mg": 16, "O": 60}, "density_g_per_cm3": 7.572, "youngs_modulus_gpa": 162.287, "mean_coordination": 5.763, "mean_bond_length_angstrom": 2.074, "formation_energy_ev_per_atom": -3.478, "static_dielectric_constant": 15.363, "refractive_index": 1.963, "tauc_gap_ev": 5.621, "bulk_modulus_gpa": 120.86, "shear_modulus_gpa": 63.582, "electronic_dielectric_constant": 3.751, "hse06_gap_between_levels_at_gamma_ev": 5.263, "failures": [], "structure_from_the_learned_potential": {"cubic_cell_side_angstrom": 10.523, "positions_angstrom": {"Hf": [[2.965, 0.798, 0.534], [2.81, 2.967, 3.558], [8.334, 2.601, 2.443], [3.392, 8.68, 8.383], [7.179, 3.806, 5.142], [8.668, 10.316, 0.799], [7.942, 1.506, 7.535], [0.7, 4.812, 1.014], [8.73, 6.92, 1.24], [7.913, 6.962, 4.331], [1.914, 5.547, 6.465], [5.731, 9.263, 6.27], [5.583, 0.726, 3.146], [9.479, 4.587, 7.392], [2.975, 0.557, 5.866], [5.013, 3.194, 7.712], [8.635, 10.349, 4.242], [2.115, 7.728, 0.581], [2.004, 2.759, 8.595], [7.466, 4.654, 10.021], [3.315, 8.687, 3.342], [0.639, 8.508, 6.148]], "Mg": [[3.764, 5.424, 9.698], [4.906, 5.906, 4.917], [10.016, 2.168, 9.708], [10.394, 7.314, 9.085], [8.236, 9.143, 8.739], [0.829, 0.537, 3.105], [6.566, 6.39, 7.331], [5.861, 4.907, 2.179], [10.394, 5.092, 4.209], [0.235, 8.076, 3.384], [10.387, 2.183, 5.663], [0.449, 10.207, 8.638], [6.034, 8.359, 1.231], [2.91, 5.681, 2.874], [5.352, 2.651, 0.159], [5.649, 0.02, 9.142]], "O": [[7.543, 7.995, 2.568], [7.562, 0.524, 2.382], [4.769, 1.348, 1.43], [4.04, 9.454, 5.067], [0.427, 5.768, 8.01], [9.887, 8.611, 7.699], [9.106, 4.877, 0.797], [5.516, 4.506, 9.358], [6.677, 2.498, 3.691], [0.831, 3.627, 10.042], [6.8, 6.288, 0.75], [6.688, 10.239, 4.718], [1.259, 4.369, 2.914], [6.847, 3.481, 1.124], [9.308, 8.511, 4.871], [3.915, 10.023, 9.863], [6.569, 5.414, 3.901], [1.451, 8.612, 9.433], [8.499, 3.302, 8.842], [4.959, 9.438, 2.461], [8.118, 5.951, 8.562], [5.724, 4.773, 6.474], [2.556, 5.589, 0.745], [4.348, 10.282, 7.372], [2.353, 7.512, 6.976], [9.101, 0.414, 9.197], [1.45, 9.479, 4.386], [3.756, 7.382, 9.968], [3.118, 4.889, 4.957], [8.654, 3.032, 6.266], [5.222, 7.857, 7.773], [4.127, 4.091, 2.551], [8.807, 3.998, 3.718], [6.398, 7.456, 5.573], [4.11, 1.521, 4.294], [9.577, 6.506, 3.026], [8.437, 5.609, 5.871], [9.667, 1.493, 3.735], [6.315, 2.284, 6.451], [0.27, 6.726, 0.455], [3.032, 4.573, 8.021], [3.593, 2.537, 9.854], [0.444, 4.239, 5.889], [1.401, 1.053, 9.715], [2.397, 9.567, 1.59], [9.372, 1.722, 0.944], [9.067, 8.403, 10.404], [9.884, 9.669, 2.396], [1.687, 10.072, 7.088], [3.346, 2.178, 7.078], [4.297, 6.968, 3.381], [1.86, 7.346, 2.607], [7.001, 10.131, 7.618], [6.136, 1.918, 8.945], [9.094, 0.53, 6.108], [2.048, 1.759, 2.142], [6.877, 9.695, 10.487], [1.621, 1.733, 4.871], [0.776, 6.757, 5.134], [0.195, 2.433, 7.741]]}}, "structure_relaxed_by_dft": {"cubic_cell_side_angstrom": 10.498, "positions_angstrom": {"Hf": [[2.982, 0.774, 0.542], [2.795, 2.953, 3.557], [8.325, 2.62, 2.442], [3.349, 8.718, 8.349], [7.171, 3.792, 5.151], [8.663, 10.296, 0.794], [7.951, 1.52, 7.551], [0.699, 4.764, 0.971], [8.721, 6.901, 1.247], [7.87, 6.973, 4.316], [1.921, 5.521, 6.474], [5.72, 9.263, 6.261], [5.595, 0.736, 3.12], [9.39, 4.718, 7.378], [2.968, 0.54, 5.817], [4.987, 3.157, 7.709], [8.609, 10.321, 4.219], [2.102, 7.713, 0.575], [1.988, 2.669, 8.532], [7.44, 4.629, 10.008], [3.33, 8.642, 3.328], [0.652, 8.463, 6.139]], "Mg": [[3.718, 5.407, 9.658], [4.899, 5.902, 4.895], [10.009, 2.159, 9.701], [10.399, 7.4, 9.091], [8.212, 9.124, 8.726], [0.82, 0.545, 3.09], [6.431, 6.396, 7.356], [5.812, 4.96, 2.168], [10.378, 5.065, 4.231], [0.238, 8.038, 3.394], [10.348, 2.157, 5.671], [0.418, 10.343, 8.505], [6.018, 8.341, 1.214], [2.884, 5.643, 2.849], [5.328, 2.678, 0.164], [5.661, 0.037, 9.131]], "O": [[7.524, 8.005, 2.555], [7.556, 0.545, 2.36], [4.777, 1.353, 1.41], [4.017, 9.374, 5.077], [0.392, 5.866, 7.978], [9.867, 8.654, 7.675], [9.083, 4.849, 0.808], [5.477, 4.482, 9.366], [6.679, 2.477, 3.71], [0.812, 3.668, 9.88], [6.793, 6.276, 0.752], [6.657, 10.193, 4.682], [1.231, 4.332, 2.893], [6.824, 3.491, 1.147], [9.289, 8.49, 4.863], [3.95, 9.979, 9.856], [6.561, 5.391, 3.893], [1.438, 8.663, 9.436], [8.562, 3.345, 8.84], [4.958, 9.416, 2.461], [8.01, 5.961, 8.529], [5.694, 4.761, 6.473], [2.541, 5.554, 0.746], [4.353, 10.322, 7.347], [2.369, 7.468, 6.957], [9.037, 0.429, 9.212], [1.453, 9.454, 4.391], [3.703, 7.353, 9.91], [3.102, 4.877, 4.924], [8.656, 3.07, 6.323], [5.18, 7.889, 7.774], [4.115, 4.054, 2.525], [8.804, 3.978, 3.761], [6.353, 7.432, 5.578], [4.095, 1.482, 4.266], [9.536, 6.475, 3.04], [8.43, 5.634, 5.829], [9.647, 1.49, 3.729], [6.314, 2.28, 6.45], [0.271, 6.695, 0.462], [3.004, 4.539, 8.004], [3.627, 2.459, 9.723], [0.445, 4.196, 5.981], [1.406, 1.046, 9.773], [2.416, 9.537, 1.599], [9.388, 1.738, 0.966], [9.057, 8.38, 10.381], [9.874, 9.631, 2.386], [1.755, 9.984, 7.086], [3.329, 2.19, 6.99], [4.324, 6.911, 3.29], [1.861, 7.317, 2.611], [6.989, 10.119, 7.608], [6.192, 1.936, 8.951], [9.021, 0.53, 6.073], [2.051, 1.758, 2.122], [6.874, 9.667, 10.467], [1.603, 1.725, 4.845], [0.769, 6.711, 5.121], [0.257, 2.0, 7.711]]}}, "run_times": ["melt and quench on the learned potential PET-MAD-S 1.6 (with VASP's single points, to correct its pressure), 6 runs (98 to 101 atoms): 3,012 to 11,733 s each on 4 vCPUs (AMD EPYC, Intel Xeon).", "r²SCAN+rVV10 relaxation in VASP, 6 runs (98 to 101 atoms): 212 to 571 s each on 16 vCPUs (AMD EPYC, Intel Xeon).", "r²SCAN response to a field in VASP, 4 runs (98 atoms): 671 to 1,345 s each on 16 vCPUs (AMD EPYC, Intel Xeon).", "r²SCAN+rVV10 force constants in VASP, 4 runs (98 atoms): 523 to 950 s each on 16 vCPUs (AMD EPYC, Intel Xeon).", "r²SCAN+rVV10 elastic constants in VASP, 6 runs (98 to 101 atoms): 807 to 1,344 s each on 16 vCPUs (AMD EPYC, Intel Xeon).", "HSE06 levels in VASP, 4 runs (98 atoms): 149 to 207 s each on 16 vCPUs (AMD EPYC, Intel Xeon).", "r²SCAN optical spectrum in VASP, 4 runs (98 atoms): 466 to 904 s each on 16 vCPUs (AMD EPYC, Intel Xeon)."]}